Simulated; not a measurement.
{"series": "Core levels after adsorption of chlorinating gases on bare Rh(111)", "what_changes": "the gas", "about": "These values are gathered from the members' own records, and the series may have further members that aren't given here. A pair of members is compared in the methods that have both. The methods disagree on it if two put it in opposite orders, each by more than any stated margin, and it's otherwise too close to tell if one is within that margin. Signs are counted likewise. A percentage is null where the mean size is within the margin. Agreement between methods doesn't show that they're right.", "quantities": [{"quantity": "Cl 2p3/2 binding energy from the Fermi level, in eV", "methods_and_checks": ["Plane-wave PAW DFT in VASP 6.6.1, as the difference of total energies with and without a core hole, corrected on a surface for the hole's periodic images. Each functional takes the same structure, which r²SCAN+rVV10 in our DFT code relaxed, mostly from a learned potential's proposal. Each element's binding energies are tied to one measured line, so the functionals' agreement on their size shows little, and it's their changes between members that test them. The runs have a frozen core, and on our test molecules r²SCAN's 2p shifts of Al, Si, P and S were on average 6 to 7% larger than all-electron PySCF's, by up to 0.6 eV, and some metals' were off by as large a share or more. A small shift whose initial- and final-state parts nearly cancel can be off by a larger one. A member with unlike atoms of an element gives the sort that its note names. Unless the quantity names an element, that atom can be of another element from one member to the next, as the one that binds comes first. Outside metals each face has its own zero, its vacuum level, so a change of binding energy between faces includes that of their potentials, and spectra wouldn't show it as it stands. Members can differ in their site and coverage, and their own records have the known errors."], "members": [{"member": "HCl", "note": "2p3/2 of Cl in HCl, bonded to H, and to Rh of the surface", "r²SCAN": 200.38, "RPBE": 200.32, "PBEsol": 200.23}, {"member": "BCl3", "note": "2p3/2 of Cl in BCl3, bonded to B, and to Rh of the surface; its sort is unchecked against measurements", "r²SCAN": 199.04, "RPBE": 199.07, "PBEsol": 199.06}], "agreement": {"margin": 0.1, "all methods": {"on_each_member's_sign": {"agree": 2, "disagree": 0}, "on_each_pair's_order": {"agree": 1, "disagree": 0}}, "RPBE against r²SCAN": {"on_each_member's_sign": {"agree": 2, "disagree": 0}, "on_each_pair's_order": {"agree": 1, "disagree": 0}, "mean_difference": -0.015, "mean_absolute_difference_as_percent_of_the_mean_size": 0.0, "mean_absolute_difference_in_changes_between_members_as_percent_of_their_mean_size": 6.7}, "PBEsol against r²SCAN": {"on_each_member's_sign": {"agree": 2, "disagree": 0}, "on_each_pair's_order": {"agree": 1, "disagree": 0}, "mean_difference": -0.065, "mean_absolute_difference_as_percent_of_the_mean_size": 0.0, "mean_absolute_difference_in_changes_between_members_as_percent_of_their_mean_size": 12.7}}}, {"quantity": "shift of the named atom's line from the free molecule's, in eV", "methods_and_checks": ["Plane-wave PAW DFT in VASP 6.6.1, as the difference of total energies with and without a core hole, corrected on a surface for the hole's periodic images. Each functional takes the same structure, which r²SCAN+rVV10 in our DFT code relaxed, mostly from a learned potential's proposal. Each element's binding energies are tied to one measured line, so the functionals' agreement on their size shows little, and it's their changes between members that test them. The runs have a frozen core, and on our test molecules r²SCAN's 2p shifts of Al, Si, P and S were on average 6 to 7% larger than all-electron PySCF's, by up to 0.6 eV, and some metals' were off by as large a share or more. A small shift whose initial- and final-state parts nearly cancel can be off by a larger one. A member with unlike atoms of an element gives the sort that its note names. Unless the quantity names an element, that atom can be of another element from one member to the next, as the one that binds comes first. Outside metals each face has its own zero, its vacuum level, so a change of binding energy between faces includes that of their potentials, and spectra wouldn't show it as it stands. Members can differ in their site and coverage, and their own records have the known errors."], "members": [{"member": "HCl", "note": "2p3/2 of Cl in HCl, bonded to H, and to Rh of the surface; counted from free HCl's Cl bonded to H", "r²SCAN": -1.87, "RPBE": -2.1, "PBEsol": -1.87}, {"member": "BCl3", "note": "1s of B in BCl3, bonded to 3 Cl, and to Rh of the surface; counted from free BCl3's B bonded to 3 Cl; its sort is unchecked against measurements", "r²SCAN": -3.94, "RPBE": -3.81, "PBEsol": -3.55}], "agreement": {"margin": 0.1, "all methods": {"on_each_member's_sign": {"agree": 2, "disagree": 0}, "on_each_pair's_order": {"agree": 1, "disagree": 0}}, "RPBE against r²SCAN": {"on_each_member's_sign": {"agree": 2, "disagree": 0}, "on_each_pair's_order": {"agree": 1, "disagree": 0}, "mean_difference": -0.05, "mean_absolute_difference_as_percent_of_the_mean_size": 6.2, "mean_absolute_difference_in_changes_between_members_as_percent_of_their_mean_size": 17.4}, "PBEsol against r²SCAN": {"on_each_member's_sign": {"agree": 2, "disagree": 0}, "on_each_pair's_order": {"agree": 1, "disagree": 0}, "mean_difference": 0.195, "mean_absolute_difference_as_percent_of_the_mean_size": 6.7, "mean_absolute_difference_in_changes_between_members_as_percent_of_their_mean_size": 18.8}}}, {"quantity": "shift from the substrate's own line, of a surface atom that the species has changed, in eV", "methods_and_checks": ["Plane-wave PAW DFT in VASP 6.6.1, as the difference of total energies with and without a core hole, corrected on a surface for the hole's periodic images. Each functional takes the same structure, which r²SCAN+rVV10 in our DFT code relaxed, mostly from a learned potential's proposal. Each element's binding energies are tied to one measured line, so the functionals' agreement on their size shows little, and it's their changes between members that test them. The runs have a frozen core, and on our test molecules r²SCAN's 2p shifts of Al, Si, P and S were on average 6 to 7% larger than all-electron PySCF's, by up to 0.6 eV, and some metals' were off by as large a share or more. A small shift whose initial- and final-state parts nearly cancel can be off by a larger one. A member with unlike atoms of an element gives the sort that its note names. Unless the quantity names an element, that atom can be of another element from one member to the next, as the one that binds comes first. Outside metals each face has its own zero, its vacuum level, so a change of binding energy between faces includes that of their potentials, and spectra wouldn't show it as it stands. Members can differ in their site and coverage, and their own records have the known errors."], "members": [{"member": "HCl", "note": "3d5/2 of surface Rh bonded to 9 Rh, and to Cl of the species", "r²SCAN": -0.31, "RPBE": -0.33, "PBEsol": -0.31}, {"member": "BCl3", "note": "3d5/2 of surface Rh bonded to 9 Rh, and to B of the species; its sort is unchecked against measurements", "r²SCAN": -0.17, "RPBE": -0.19, "PBEsol": -0.22}], "agreement": {"margin": 0.1, "all methods": {"on_each_member's_sign": {"agree": 2, "disagree": 0}, "on_each_pair's_order": {"agree": 0, "disagree": 0, "too_close_to_tell": 1}}, "RPBE against r²SCAN": {"on_each_member's_sign": {"agree": 2, "disagree": 0}, "on_each_pair's_order": {"agree": 1, "disagree": 0}, "mean_difference": -0.02, "mean_absolute_difference_as_percent_of_the_mean_size": 8.3, "mean_absolute_difference_in_changes_between_members_as_percent_of_their_mean_size": 0.0}, "PBEsol against r²SCAN": {"on_each_member's_sign": {"agree": 2, "disagree": 0}, "on_each_pair's_order": {"agree": 0, "disagree": 0, "too_close_to_tell": 1}, "mean_difference": -0.025, "mean_absolute_difference_as_percent_of_the_mean_size": 10.4, "mean_absolute_difference_in_changes_between_members_as_percent_of_their_mean_size": 35.7}}}]}